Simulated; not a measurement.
{"formula": "Ba3SnAs4", "space_group": "Pnma", "property": "relaxed structure and formation energy", "method": {"name": "r²SCAN+rVV10", "program": "dft"}, "notes": ["A learned potential took the relaxation's first steps, and DFT finished it. No distortion of lower symmetry was looked for, except any that an order of spins or orbitals brings, so the crystal may be unstable against one.", "The values with spin–orbit coupling rest on a further run, with no atom moved. All the others leave it out.", "The hull is built from a list of measured and predicted phases of these elements, in the same method. Most of those were relaxed by a learned potential and then loosely by DFT, which in a few left the potential's cell as it was.", "A label such as Ba1 counts that element's sites, in the structure's order.", "The formation energy is relative to bcc Ba, grey Sn and grey As.", "Our list of phases has no other structure of this formula, so none was compared."], "caution": "Some of these results are doubtful; see the notes after them.", "values": {"formation_energy_eV_per_atom": -1.077, "energy_above_hull_meV_per_atom": 28, "cohesive_energy_eV_per_atom": 3.88, "band_gap_eV": 0.79, "gap_is_direct": false, "least_direct_gap_eV": 0.94, "density_g_per_cm3": 5.43, "volume_Å3_per_atom": 31.74, "magnetic_order": "none", "formation_energy_with_spin_orbit_eV_per_atom": -1.077, "band_gap_with_spin_orbit_eV": 0.78, "least_direct_gap_with_spin_orbit_eV": 0.92, "dimensions_of_bonding": 3, "is_polar": false, "nearest_neighbours_Å": {"As–As": 2.48, "Sn–As": 2.56, "Ba–As": 3.17}, "neighbours": {"Ba1": "7 As at 3.17 to 3.54 Å", "Ba2": "7 As at 3.22 to 3.69 Å [1 more As at 4.33 Å]", "Sn": "4 As (1 at 2.56, 1 at 2.59 and 2 at 2.69 Å) [SnAs₄, with angles of 96, 109, 113 and 125°]", "As1": "1 Sn at 2.59 Å and 6 Ba at 3.26 to 3.69 Å", "As2": "1 Sn at 2.56 Å and 5 Ba (1 at 3.17, 2 at 3.22 and 2 at 3.23 Å)", "As3": "1 As at 2.48 Å, 1 Sn at 2.69 Å (As–As–Sn 120°) and 5 Ba at 3.40 to 3.64 Å"}, "shortest_distances_of_other_pairs_Å": {"Ba–Sn": 3.73}, "lowest_mixture_of_other_formulas": [{"formula": "Ba3Sn2As4", "space_group": "P2_1/c", "share_of_atoms": 0.562, "formation_energy_eV_per_atom": -1.022, "structure_is_from": "the Materials Project"}, {"formula": "Ba3As4", "space_group": "Fdd2", "share_of_atoms": 0.438, "formation_energy_eV_per_atom": -1.213, "structure_is_by_analogy": true}], "energy_above_that_mixture_meV_per_atom": 28}, "structure": {"cell": {"a": 8.836, "b": 11.198, "c": 10.265}, "sites": [["Ba", "4c", 0.1584, 0.25, 0.0955], ["Ba", "8d", 0.0454, 0.5517, 0.3137], ["Sn", "4c", 0.2704, 0.25, 0.548], ["As", "4c", 0.0277, 0.25, 0.4066], ["As", "4c", 0.1928, 0.25, 0.7883], ["As", "8d", 0.1271, 0.5361, 0.9664]], "relaxed_in": "r²SCAN+rVV10", "before_relaxation": {"source": "a calculated one from the Alexandria database", "space_group": "Pnma", "cell": {"a": 8.998, "b": 11.303, "c": 10.434}, "sites": [["Ba", "4c", 0.1573, 0.25, 0.0935], ["Ba", "8d", 0.0469, 0.5527, 0.3128], ["Sn", "4c", 0.2688, 0.25, 0.5467], ["As", "4c", 0.0281, 0.25, 0.4043], ["As", "4c", 0.1917, 0.25, 0.7873], ["As", "8d", 0.1262, 0.5355, 0.9646]]}}, "notes_on_the_results": {"notes": ["Through its 7 As, Ba1 shares faces with 6 Ba, edges with 2 Ba and 1 Sn, and corners with 8 Ba and 5 Sn. Through its 7 As, Ba2 shares faces with 4 Ba, edges with 4 Ba and 3 Sn, and corners with 10 Ba and 1 Sn. Through its 4 As, Sn shares edges with 7 Ba, and corners with 7 Ba.", "No moments survive from a start with parallel spins.", "The band gap is indirect, from a point near k = (0.41, 0, 0) to a point near k = (0, 0, 0.42). The least direct gap lies at a point near k = (0.35, 0, 0). Here k is in the reciprocal axes of the conventional cell.", "At its size, the gap in r²SCAN+rVV10 is typically 20 to 40% too narrow, by our tests, and can be under half the real one."], "on_the_method": {"known_error": "On compounds with a large volume per atom in our tests, it missed measured formation enthalpies by 0.06 eV per atom and volumes by 1.7% on average. Its competing phases and elements may have used any of our builds. Put on one zero, their energies agreed within 0.13 meV per atom in nine of ten, but about one magnetic run in fifty ended in another state."}}, "run_times": {"relaxation_and_ground_state": ["The learned potential PET-MAD, first guess at the structure, which DFT may not use (32 atoms): 10 s on 4 vCPUs (Intel Xeon).", "r²SCAN+rVV10 single point, 3 runs (32 atoms): from 11 s (12 k-points, spin-polarised) to 27 s (54 k-points) on 16 vCPUs, summing to 54 s.", "r²SCAN+rVV10 relaxation (32 atoms, 24 k-points, 7 steps): 48 s on 16 vCPUs (Intel Xeon).", "r²SCAN+rVV10 single point with band energies, 3 runs (32 atoms, 24 k-points): from 15 s (bands at 20 k-points) to 81 s (bands at 59 k-points) on 16 vCPUs, summing to 2.2 min.", "r²SCAN+rVV10+SOC single point with band energies (32 atoms, 3×3×3 k-mesh, bands at 16 k-points): 49 s on 16 vCPUs (AMD EPYC).", "Together these used 76 vCPU-minutes."]}}